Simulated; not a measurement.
{"formula": "K3Fe2H9", "space_group": "P6_3/mmc", "property": "relaxed structure and formation energy", "method": {"name": "r²SCAN", "program": "dft", "known_error": "On compounds other than oxides and halides in our tests, it missed measured formation enthalpies by 0.06 eV per atom and volumes by 1.6% on average. Its competing phases and elements may have used any of our builds. Put on one zero, their energies agreed within 0.13 meV per atom in nine of ten, but about one magnetic run in fifty ended in another state."}, "notes": ["A learned potential took the relaxation's first steps, and DFT finished it. No distortion of lower symmetry was looked for, except any that an order of spins or orbitals brings, so the crystal may be unstable against one.", "The hull is built from a list of measured and predicted phases of these elements, in the same method. Most of those were relaxed by a learned potential and then loosely by DFT, which in a few left the potential's cell as it was.", "In our tests the cohesive energies of 22 transition metals missed by 0.4 eV per atom on average, and a compound carries its elements' errors in proportion.", "The formation energy leaves out zero-point energy, which matters with so much hydrogen.", "A label such as K1 counts that element's sites, in the structure's order.", "The formation energy is relative to bcc K, ferromagnetic bcc Fe and H₂ molecules.", "Our list of phases has no other structure of this formula, so none was compared.", "Its gap is called direct or indirect in the zone of the magnetic cell, which is twice as large as the crystal's primitive cell and folds its bands.", "r²SCAN can choose the wrong magnetic order, or give one to a crystal that really has none.", "r²SCAN puts the magnetic metals Cr, Fe and Co too low in energy beside many of their compounds, so this crystal's energy above the hull may be too high."], "caution": "Some of these results are doubtful; see the notes after them.", "structure": {"cell": {"a": 5.653, "c": 13.577}, "sites": [["K", "2b", 0, 0, 0.25], ["K", "4f", "1/3", "2/3", 0.0816], ["Fe", "4f", "1/3", "2/3", 0.6717], ["H", "6h", 0.5312, 0.0624, 0.25], ["H", "12k", 0.2064, 0.4128, 0.6032]], "relaxed_in": "r²SCAN", "before_relaxation": {"source": "a guess, made by putting other elements into another crystal's structure, and relaxing or resizing it with learned potentials", "space_group": "P6_3/mmc", "cell": {"a": 5.671, "c": 13.883}, "sites": [["K", "2b", 0, 0, 0.25], ["K", "4f", "1/3", "2/3", 0.0816], ["Fe", "4f", "1/3", "2/3", 0.6708], ["H", "6h", 0.5352, 0.0704, 0.25], ["H", "12k", 0.2081, 0.4162, 0.603]]}}, "values": {"formation_energy_eV_per_atom": -0.143, "energy_above_hull_meV_per_atom": 1, "cohesive_energy_eV_per_atom": 2.49, "band_gap_eV": 0.89, "gap_is_direct": true, "least_direct_gap_eV": 0.89, "density_g_per_cm3": 2.1, "volume_Å3_per_atom": 13.42, "magnetic_order": "antiferromagnetic", "kind_of_order_is_decided_in_this_method": false, "net_moment_μB_per_formula_unit": 0.0, "dimensions_of_bonding": 3, "is_polar": false, "nearest_neighbours_Å": {"Fe–H": 1.55, "K–H": 2.8}, "neighbours": {"K1": "12 H at 2.84 Å [distorted KH₁₂ anticuboctahedron]", "K2": "12 H (3 at 2.80, 6 at 2.87 and 3 at 3.00 Å) [distorted KH₁₂ cuboctahedron]", "Fe": "6 H (3 at 1.55 and 3 at 1.70 Å) and 1 Fe at 2.13 Å [FeH₆ octahedron, angles 85 to 94°]", "H1": "2 Fe at 1.70 Å (77° apart) and 4 K (2 at 2.84 and 2 at 3.00 Å)", "H2": "1 Fe at 1.55 Å and 4 K (1 at 2.80, 1 at 2.84 and 2 at 2.87 Å)"}, "shortest_distances_of_other_pairs_Å": {"K–Fe": 3.43, "K–K": 3.94}, "lowest_mixture_of_other_formulas": [{"formula": "K3FeH6", "space_group": "Fm-3m", "share_of_atoms": 0.714, "formation_energy_eV_per_atom": -0.203, "structure_is_from": "Alexandria"}, {"formula": "H2", "share_of_atoms": 0.214}, {"formula": "Fe", "share_of_atoms": 0.071}], "energy_above_that_mixture_meV_per_atom": 1}, "notes_on_the_results": {"notes": ["Through its 6 H, Fe shares a face with 1 Fe. That count leaves out K.", "The relaxed crystal is itself among the listed phases, one built by analogy with a form of K₃Co₂H₉.", "The magnetic order is undecided, since the lowest states are too close to rank with confidence.", "In its magnetic order, a distortion shifts atoms by up to 0.06 Å, which is averaged out in the structure that is given.", "Without a U, the gap in r²SCAN of a compound with moments on an open d shell can be several times too narrow."]}, "run_times": {"relaxation_and_ground_state": ["The learned potential PET-OMat, first guess at the structure, which DFT may not use (28 atoms): 13 s on 4 vCPUs (AMD EPYC).", "r²SCAN single point (28 atoms, 32 k-points, spin-polarised): 62 s on 4 vCPUs (Intel Xeon).", "r²SCAN single point, 12 runs (spin-polarised): from 11 s (28 atoms, 144 k-points, light settings) to 2.8 min (56 atoms, 72 k-points, light settings) on 16 vCPUs, summing to 10 min.", "r²SCAN relaxation (28 atoms, 147 k-points, spin-polarised, 5 steps): 2.1 min on 16 vCPUs (Intel Xeon).", "r²SCAN single point (28 atoms, 147 k-points, light settings): 18 s on 4 vCPUs (Intel Xeon).", "r²SCAN single point, 11 runs (56 atoms, spin-polarised): from 14 s (54 k-points, light settings) to 85 s (60 k-points) on 16 vCPUs, summing to 7.1 min.", "r²SCAN relaxation, 3 runs (56 atoms, 45 k-points, spin-polarised): from 40 s (5 steps) to 1.8 min (15 steps) on 16 vCPUs, summing to 3.3 min.", "r²SCAN single point with band energies, 2 runs (56 atoms, 60 k-points, spin-polarised): 29 s (bands at 22 k-points) and 2.0 min (bands at 69 k-points) on 16 vCPUs.", "Together these used 6.8 vCPU-hours."]}}